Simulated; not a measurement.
{"film": "amorphous In–Ga–Zn oxide (In:Ga:Zn = 2:1:3)", "defect": "two H in an oxygen vacancy", "method": "Plane-wave PAW DFT in VASP 6.6.1, with the potentials In_d, Ga_d_GW, Zn, O and H, at 450 eV, in a periodic amorphous cell of about 72 metal atoms, made self-consistent at the one k-point (¼, ¼, ¼). Each run begins with a rough one in PBEsol, which in a charged cell gives a BRMIX warning, as it starts from neutral atoms. Every run is a single point at a structure that r²SCAN relaxed in our DFT code, in a cell that a learned potential had quenched. A defect's structure is a minimum from a search about one site. It needn't be the lowest there, nor its charge the stable one. The cell has one defect for about 100 O, and a uniform background cancels any charge. Its O are matched to the perfect film's by the least movement, which also names any vacant site, and a distance from the defect is from the nearest of that site and its H. r²SCAN and LAK are meta-GGAs, and HSE06 is a screened hybrid. A shift is a core electron's binding energy, as XPS sees it, less its element's mean in the perfect cell. An initial-state shift has no hole, and is that of the depth of r²SCAN's 1s level, for the metals too. A shift with the hole comes from the cost in total energy of taking an electron from one atom's O 1s, In 3d, Ga 2p or Zn 2p shell and out of the cell, while the valence electrons relax, without spin, and the atoms and the other core electrons are held. That cost less the 1s level's depth is set against its mean over eight O, or two atoms of that metal, drawn at random from the perfect cell, and the difference is added to the initial-state shift. A defect's cell is aligned with the perfect one on the levels of the half of the atoms that lie furthest from the defect. The atoms described are any hydroxyl's O, the nearest metal to any H on metal and, where electrons are trapped, the nearby metal or pair of metals whose spheres gain most s electrons in r²SCAN. Beside an H, those must also match the metals that hold the electrons in our DFT code. If that leaves no O or no metal, the most changed one is added, which is that within 4 Å whose 1s level the defect moves most, up or down. In, Ga and Zn count as bonded to O within 2.65, 2.35 and 2.5 Å, and to H within 2.45, 2.2 and 2.25, and H to O within 1.3.", "film's_making": "The film is modelled by 7 cubic, periodic and stoichiometric cells of 162 atoms, with no surface and no hydrogen of their own. A learned potential cooled each from a melt, at 10 K/ps from 1,900 to 700 K, at no pressure. 3 more of this film's cells were dropped for beginning to crystallise. r²SCAN relaxed the cells to zero pressure, though a cube keeps a shear stress of about 1 GPa, and aged them: it put a vacancy (neutral, and +2) or a proton at each O, or a hydride beside each metal atom, relaxed, undid that and relaxed again, and kept any form that was over 0.04 eV lower with no O–O or metal–metal bond. A wider search can still find lower ones. A sputtered or ALD film isn't made so, and its structure may differ.", "known_errors": "An initial-state shift can have the wrong sign beside a defect: in our first 450 or so defects, r²SCAN's hole added 0.4 to 1.0 eV at a hydroxyl, and took 0.3 to 1.0 eV from a metal with trapped electrons, 0.2 ± 0.1 from a hydride's metal and 0.1 ± 0.2 from an O beside a vacancy. Beside a charged defect that was alone, with no free carriers, the shifts would be roughly 0.2 eV higher for each positive charge and lower for each negative one, which can be 100% of them, and that isn't added. The few drawn atoms leave the zero of the shifts with a hole unsure by about 0.04 eV, or 8% of a shift of 0.5 eV. In five defects' cells, a cutoff of 600 eV or four k-points moved r²SCAN's shifts by at most 0.01 eV, or 2% of their mean size. Between gases, such shifts were within about 5% of those of PySCF with all electrons, though each metal had only two or three gases. No larger cell was tried, and no second code has repeated a film.", "lab_check": "Against hydroxyls' measured O 1s shifts in eight crystalline hydroxides and oxyhydroxides, r²SCAN's were 14% (0.16 eV) off on average, mostly too small, which passes our bar of 25%. LAK's and HSE06's were 12% off. In amorphous InGaZnO₄, ZnGa₂O₄ and ZnAl₂O₄, seven separations of O 1s from a metal's line, less the same in that metal's own oxide, were 92% (0.23 eV) off in r²SCAN, which misses that bar, though the sources themselves scatter by 0.1 to 0.3 eV. The shifts of metal–metal bonds in GaSe and InSe had the right sign and were 33% too small, but are too few for a test. No shift at a vacancy or a hydride was checked.", "series": "XPS shifts: pairs of H in oxygen vacancies in amorphous In–Ga–Zn oxide (In:Ga:Zn = 2:1:3)", "cell": {"name": "cell 1, site 143", "atoms_with_no_defect": "In24 Ga12 Zn36 O90", "side_Å": 12.56, "film's_density_g/cm³": 6.06}, "charge": "0", "hydrogen_is": "two H on metals", "metals_about_the_vacant_site_in_the_perfect_film": "InZn2", "atoms_within_4_Å_of_the_defect_or_described_below,_by_their_numbers_in_this_cell,_xyz_in_Å": "the vacant site: -1.33 -0.90 0.02; H 161: 0.00 0.00 0.00; H 162: -2.41 -0.56 0.34; Zn 37: 0.78 -1.27 -0.41; In 17: -2.79 -0.17 -1.46; Zn 64: 0.63 1.72 0.90; In 22: -2.91 1.13 1.42; Zn 50: -1.08 -3.10 0.85; O 122: -3.04 1.78 -0.64; O 159: -1.03 -2.10 2.46; O 75: -0.80 1.44 2.19; O 113: -4.97 -1.15 -0.49; O 114: -2.93 -0.18 3.03; O 160: -1.05 0.67 -2.50; O 136: 2.55 1.17 0.45; O 72: -2.75 -2.18 -2.15; O 103: 1.56 -0.56 2.52; O 126: -3.11 -3.41 1.10; Zn 70: -0.36 -0.27 3.00; In 11: -3.46 -2.15 2.72; O 143: -0.29 3.02 -0.29; O 83: 1.91 -1.40 -1.96; O 85: 1.07 -2.93 0.53; In 0: -4.12 -3.14 -0.81; O 99: -0.95 -4.08 -0.74; O 144: -5.10 0.87 1.75; In 8: 0.81 -0.08 -3.39; Ga 30: -5.90 -0.66 0.98; Ga 33: 1.71 -2.35 2.14; Zn 46: -1.32 -3.45 -2.54; In 15: 3.52 -0.02 -0.96; O 102: 2.35 1.23 -2.67; In 13: -1.26 2.86 -2.18; O 147: -4.38 -0.02 -2.97; O 79: -0.26 -2.09 -3.61; O 100: -5.59 -1.78 2.43", "about_this_form": ["The perfect film here is a lower form of the cell, to which the search for this defect led, though the drawn atoms are the first form's."], "atoms": [{"line": "O 1s of atom 85", "is": "the most changed O within 4 Å", "neighbours_(and_how_many_O_each_metal_has)": "Ga at 1.84 Å (4 O), Zn at 1.92 Å (2 O), Zn at 2.08 Å (5 O), Zn at 2.18 Å (4 O)", "from_the_defect_Å": 3.16, "in_the_perfect_film": "Ga at 1.81 Å (4 O), Zn at 2.00 Å (3 O), Zn at 2.03 Å (5 O), Zn at 2.26 Å (5 O)", "moved_from_there_Å": 0.08, "initial-state_shift_in_r²SCAN_eV": 0.34, "of_which_the_change_from_the_perfect_film_eV": 0.45, "shift_with_the_hole_eV": {"r²SCAN": 0.41, "LAK": 0.42, "HSE06": 0.43}}, {"line": "Zn 2p of atom 37", "is": "the nearest metal to an H on metal", "neighbours": "O at 1.92 and 1.92 Å; H at 1.55 Å; nearest metal Zn at 2.90 Å", "from_the_defect_Å": 1.55, "in_the_perfect_film": "O at 1.87, 1.88 and 2.00 Å; nearest metal Zn at 2.61 Å", "moved_from_there_Å": 0.41, "initial-state_shift_in_r²SCAN_eV": 1.4, "of_which_the_change_from_the_perfect_film_eV": 0.46, "shift_with_the_hole_eV": {"r²SCAN": 1.02, "LAK": 1.04, "HSE06": 1.04}}, {"line": "In 3d of atom 17", "is": "the nearest metal to an H on metal", "neighbours": "O at 2.13, 2.13, 2.20, 2.20 and 2.58 Å; H at 1.88 Å; nearest metal In at 3.16 Å", "from_the_defect_Å": 1.88, "in_the_perfect_film": "O at 2.11, 2.12, 2.13, 2.18, 2.25 and 2.64 Å; nearest metal Zn at 3.27 Å", "moved_from_there_Å": 0.18, "initial-state_shift_in_r²SCAN_eV": 0.26, "of_which_the_change_from_the_perfect_film_eV": 0.23, "shift_with_the_hole_eV": {"r²SCAN": 0.13, "LAK": 0.12, "HSE06": 0.14}}], "other_atoms_within_4_Å": {"columns": "the atom (and its neighbours), its distance from the defect in Å, its initial-state shift in r²SCAN, and the change in that from the perfect film, in eV", "rows": ["Zn 64 (4 O and 1 H, was 4 O) 2.04 -0.12 -0.07", "In 22 (5 O and 1 H, was 5 O) 2.07 0.04 -0.10", "Zn 50 (4 O, was 5 O) 2.37 0.37 0.92", "O 122 (In3Zn, was In2Zn) 2.62 -0.07 -0.25", "O 159 (In2Zn2) 2.74 -0.26 0.35", "O 75 (InZn3) 2.74 -0.14 -0.05", "O 113 (In3Ga) 2.75 0.20 -0.10", "O 114 (In3, was In3Zn) 2.76 -0.62 -0.16", "O 160 (In3Zn) 2.79 0.21 -0.02", "O 136 (In2GaZn) 2.84 0.31 -0.06", "O 72 (In3Zn) 2.89 0.06 0.12", "O 103 (InGaZn) 3.01 -0.18 0.05", "O 126 (In3Zn) 3.03 0.11 0.11", "Zn 70 (4 O, was 5 O) 3.03 -0.62 0.15", "In 11 (6 O) 3.04 -0.01 0.10", "O 143 (InZn3) 3.05 -0.12 -0.04", "O 83 (In2Zn3, was In2Zn2) 3.07 0.35 -0.10", "In 0 (6 O) 3.30 -0.07 0.03", "O 99 (InZn3) 3.30 -0.49 0.28", "O 144 (InGaZn2) 3.36 0.12 0.01", "In 8 (6 O) 3.48 0.09 0.09", "Ga 30 (4 O) 3.55 -0.10 -0.03", "Ga 33 (4 O) 3.61 -0.13 0.17", "Zn 46 (4 O) 3.62 0.15 0.09", "In 15 (6 O) 3.65 0.47 0.04", "O 102 (In4) 3.76 0.07 0.03", "In 13 (6 O, was 5 O) 3.81 0.23 -0.06", "O 147 (In3Zn) 3.89 0.24 0.07", "O 79 (InZn3) 3.98 0.15 0.05", "O 100 (InGaZn) 3.99 0.10 0.05"]}, "initial-state_shifts_in_r²SCAN_of_the_cell's_89_O": {"mean_change_from_the_perfect_film_of_the_19_within_4_Å_eV": 0.04, "greatest_eV": {"here": 0.66, "at_the_same_sites_in_the_perfect_film": 0.65}, "number_over_+0.8_eV": {"here": 0, "at_the_same_sites_in_the_perfect_film": 0}}, "mean_seconds_for_one_hole_on_16_vCPUs,_with_the_last_two_starting_from_r²SCAN's_orbitals": {"the start in PBEsol": 246, "r²SCAN": 414, "LAK": 505, "HSE06": 3016}, "run_times": ["r²SCAN ground state, with core levels and field gradients, in VASP, 2 runs (162 to 163 atoms): 559 to 657 s each on 16 vCPUs (AMD EPYC).", "single points with a core hole in r²SCAN, then LAK, then HSE06, in VASP, 3 runs (163 atoms): 3,727 to 4,560 s each on 16 vCPUs (AMD EPYC, Intel Xeon).", "LAK ground state, with core levels and field gradients, in VASP (163 atoms): 583 s on 16 vCPUs (Intel Xeon).", "HSE06 ground state, with core levels and field gradients, in VASP (163 atoms): 3,324 s on 16 vCPUs (AMD EPYC)."]}